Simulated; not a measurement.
{"material": "amorphous Al₅₂B₃₅P₁₃ oxide", "family": "silicate glasses and oxynitrides", "design": {"base": "Al", "second": "B", "second_percent": 35, "third": "P", "third_percent": 13, "fourth": null, "fourth_percent": 0, "nitrogen": 0}, "nominal_atomic_percent": {"Al": 19.77, "B": 13.31, "O": 61.98, "P": 4.94}, "method": "One cell of this glass, which learned potentials quenched from the melt and DFT then relaxed. One cell's values scatter about the glass's. Springs kept the hot anions from pairing. So fast a quench leaves more disorder than a real glass has, and the composition may really crystallise or unmix. VASP then calculated the cells in r²SCAN+rVV10 at one k-point, without spin. A cell counts as relaxed if no force is over 0.15 eV/Å. A learned potential proposes how the ions follow a strain or a field, and directions in which it slides are pinned. That can leave one cell's modulus a fifth too high. The moduli are Voigt's averages, an upper bound. Neighbours are counted within 1.32 times the cation's usual distance to its three nearest anions, and their means are over the cations. The mean bond length averages each kind of bond's median. The formation energy is from the elements' crystals and molecules, whose runs had their own cutoff and k-meshes, with no correction. The electrons' responses are plain r²SCAN's. The spectrum is of independent electrons on a finer mesh, with the empty bands raised by HSE06's shift. Tauc's line is fitted where α is 30,000 to 200,000 per cm, and no gap is given where it ends well below the cells' lowest transitions. The index is at 633 nm, from ε∞ in a finite field, with that spectrum's dispersion.", "check_against_measurements": {"summary": "Against measurements on dense films and bulk glasses of oxides and oxynitrides, this method's mean error, and its root-mean-square error in a change, were: density 1% low and 5% (45 cases); Young's modulus 18% low and 21% (29 cases); index 1% high and 3% (34 cases); dielectric constant κ 3% low and 37% (76 cases); Tauc gap 13% low and 23% (31 cases, and 1 with no value). Over amorphous materials of all sorts, they were 1% high and 2% for 50 bond lengths, and 1% high and 13% for 53 coordination numbers. No formation energy or thermal conductivity was compared.", "properties": {"density": {"bar": "met", "least_change_taken_as_resolved": "12%"}, "Young's modulus": {"bar": "missed, with an error in a change of 21% (23% among films), against a bar of 11% and 64% for predicting no change", "least_change_taken_as_resolved": "26%"}, "refractive index": {"bar": "missed, with an error in a change of 4.1% among films, against a bar of 3.5% and 19% for predicting no change", "least_change_taken_as_resolved": "7%"}, "dielectric constant κ": {"bar": "missed, with an error in a change of 37% (45% among films), against a bar of 15% and 90% for predicting no change", "least_change_taken_as_resolved": "45%"}, "Tauc gap": {"bar": "missed, with an error in a change of 23%, against a bar of 9% and 39% for predicting no change", "least_change_taken_as_resolved": "26%"}, "mean bond length": {"bar": "missed, with an error in a change of 2.7% among films, against a bar of 2% and 22% for predicting no change", "least_change_taken_as_resolved": "4%"}, "mean coordination number": {"bar": "missed, with an error in a change of 13% (15% among films), against a bar of 10% and 69% for predicting no change", "least_change_taken_as_resolved": "17%"}}}, "atoms_in_the_cell": {"Al": 19, "B": 14, "O": 62, "P": 5}, "density_g_per_cm3": 2.312, "youngs_modulus_gpa": 62.556, "mean_coordination": 3.789, "mean_bond_length_angstrom": 1.638, "formation_energy_ev_per_atom": -2.799, "static_dielectric_constant": 4.859, "refractive_index": 1.514, "tauc_gap_ev": 6.76, "bulk_modulus_gpa": 44.101, "shear_modulus_gpa": 24.753, "electronic_dielectric_constant": 2.266, "hse06_gap_between_levels_at_gamma_ev": 5.837, "failures": [], "structure_from_the_learned_potential": {"cubic_cell_side_angstrom": 10.897, "positions_angstrom": {"Al": [[1.277, 3.249, 3.081], [3.152, 8.296, 1.474], [6.492, 1.086, 1.265], [10.451, 5.387, 4.678], [4.107, 3.697, 9.339], [8.85, 10.32, 2.989], [9.969, 3.219, 9.588], [3.6, 1.105, 7.706], [0.559, 5.81, 9.601], [5.524, 9.519, 0.503], [1.362, 5.525, 1.812], [6.483, 7.121, 1.081], [6.123, 3.181, 7.75], [6.891, 4.263, 10.813], [8.288, 6.097, 9.324], [5.949, 10.708, 8.951], [8.657, 2.354, 1.821], [3.244, 5.504, 3.452], [6.221, 10.373, 5.887]], "B": [[2.892, 5.077, 6.166], [1.249, 9.147, 10.426], [4.962, 8.071, 9.004], [5.512, 5.356, 6.238], [0.259, 2.38, 0.659], [8.308, 4.068, 3.832], [9.934, 8.12, 9.841], [0.736, 4.516, 7.244], [2.032, 2.234, 9.642], [3.25, 10.386, 10.137], [9.425, 7.929, 4.215], [8.879, 0.375, 5.301], [3.097, 6.521, 9.259], [8.493, 9.03, 0.691]], "O": [[0.729, 2.396, 10.258], [2.061, 1.689, 8.437], [4.914, 7.876, 1.154], [5.071, 10.104, 4.594], [6.924, 4.003, 3.457], [0.328, 4.826, 3.183], [4.048, 0.098, 9.198], [1.636, 8.377, 0.554], [3.047, 0.892, 6.027], [9.409, 9.607, 1.456], [3.073, 2.746, 10.344], [9.751, 0.158, 4.296], [6.994, 8.829, 6.426], [7.74, 10.859, 8.488], [4.156, 2.908, 4.879], [5.792, 8.983, 9.581], [5.388, 0.131, 7.268], [0.812, 2.143, 1.825], [5.288, 7.551, 7.778], [8.535, 8.709, 3.799], [10.368, 7.19, 4.601], [3.784, 9.891, 0.381], [7.054, 6.38, 2.581], [2.557, 6.759, 2.345], [4.957, 5.508, 3.626], [8.743, 5.079, 4.545], [2.106, 4.504, 7.158], [0.173, 4.366, 8.579], [0.565, 5.336, 0.334], [2.401, 5.461, 4.971], [5.727, 4.761, 1.343], [9.951, 6.803, 9.358], [7.16, 2.713, 0.889], [3.454, 0.869, 3.558], [9.329, 0.678, 6.602], [3.43, 9.368, 2.904], [5.36, 10.887, 2.215], [6.367, 4.424, 6.611], [1.816, 6.708, 8.9], [8.544, 4.364, 9.733], [6.213, 0.206, 10.718], [7.091, 6.154, 10.624], [1.932, 10.204, 9.88], [8.716, 8.439, 10.358], [5.914, 3.744, 9.471], [3.712, 5.361, 9.483], [7.689, 6.832, 7.824], [7.544, 0.241, 5.074], [7.168, 8.818, 1.104], [7.982, 0.753, 2.17], [9.076, 3.088, 3.302], [7.467, 2.165, 7.399], [1.709, 2.349, 4.493], [4.466, 2.65, 7.894], [6.147, 6.576, 5.793], [2.565, 4.253, 2.387], [0.051, 8.948, 9.775], [3.802, 7.71, 9.538], [10.813, 4.782, 6.247], [4.19, 5.347, 6.504], [9.481, 1.76, 8.784], [9.795, 2.686, 0.526]], "P": [[6.152, 5.146, 2.772], [4.321, 10.495, 3.342], [6.611, 7.473, 6.952], [8.487, 1.123, 7.841], [3.126, 1.852, 4.848]]}}, "structure_relaxed_by_dft": {"cubic_cell_side_angstrom": 10.916, "positions_angstrom": {"Al": [[1.314, 3.244, 3.052], [3.155, 8.319, 1.494], [6.533, 1.074, 1.287], [10.496, 5.36, 4.669], [4.102, 3.741, 9.326], [8.901, 10.325, 2.995], [9.965, 3.22, 9.604], [3.628, 1.112, 7.711], [0.545, 5.797, 9.605], [5.526, 9.554, 0.524], [1.381, 5.532, 1.799], [6.481, 7.145, 1.076], [6.137, 3.191, 7.779], [6.891, 4.256, 10.851], [8.284, 6.102, 9.356], [5.945, 10.741, 8.989], [8.683, 2.357, 1.829], [3.254, 5.517, 3.458], [6.219, 10.385, 5.919]], "B": [[2.896, 5.076, 6.167], [1.245, 9.172, 10.465], [4.945, 8.109, 9.028], [5.522, 5.369, 6.262], [0.264, 2.376, 0.633], [8.319, 4.091, 3.843], [9.949, 8.117, 9.86], [0.736, 4.48, 7.241], [2.002, 2.246, 9.602], [3.242, 10.429, 10.174], [9.49, 7.911, 4.219], [8.878, 0.379, 5.325], [3.092, 6.555, 9.256], [8.505, 9.038, 0.685]], "O": [[0.702, 2.373, 10.235], [2.059, 1.673, 8.41], [4.912, 7.9, 1.156], [5.088, 10.102, 4.614], [6.926, 4.041, 3.483], [0.344, 4.808, 3.161], [4.045, 0.126, 9.235], [1.643, 8.403, 0.576], [3.099, 0.921, 6.019], [9.43, 9.596, 1.46], [3.014, 2.824, 10.302], [9.756, 0.172, 4.319], [6.983, 8.848, 6.469], [7.726, 10.883, 8.511], [4.16, 2.955, 4.866], [5.779, 9.018, 9.612], [5.377, 0.131, 7.299], [0.845, 2.148, 1.79], [5.292, 7.568, 7.814], [8.61, 8.718, 3.824], [10.435, 7.163, 4.587], [3.783, 9.924, 0.397], [7.058, 6.393, 2.568], [2.564, 6.775, 2.352], [4.964, 5.54, 3.618], [8.774, 5.108, 4.545], [2.112, 4.498, 7.169], [0.159, 4.354, 8.579], [0.588, 5.32, 0.319], [2.398, 5.457, 4.97], [5.732, 4.748, 1.357], [9.957, 6.791, 9.389], [7.182, 2.711, 0.91], [3.542, 0.886, 3.561], [9.323, 0.676, 6.638], [3.444, 9.395, 2.921], [5.405, 10.856, 2.225], [6.378, 4.439, 6.644], [1.799, 6.699, 8.907], [8.549, 4.368, 9.761], [6.217, 0.22, 10.753], [7.095, 6.153, 10.662], [1.918, 10.246, 9.925], [8.724, 8.444, 10.369], [5.911, 3.748, 9.5], [3.761, 5.416, 9.453], [7.684, 6.859, 7.869], [7.539, 0.24, 5.112], [7.174, 8.838, 1.098], [8.03, 0.741, 2.173], [9.073, 3.097, 3.313], [7.47, 2.17, 7.424], [1.746, 2.324, 4.453], [4.47, 2.673, 7.9], [6.16, 6.6, 5.831], [2.593, 4.268, 2.378], [0.055, 8.94, 9.809], [3.765, 7.765, 9.534], [10.839, 4.7, 6.223], [4.194, 5.362, 6.494], [9.461, 1.755, 8.823], [9.816, 2.697, 0.53]], "P": [[6.157, 5.162, 2.773], [4.361, 10.5, 3.357], [6.61, 7.491, 6.992], [8.48, 1.123, 7.869], [3.165, 1.868, 4.836]]}}, "run_times": ["melt and quench on the learned potential PET-MAD-S 1.6 (with VASP's single points, to correct its pressure), 6 runs (100 atoms): 5,706 to 6,144 s each on 4 vCPUs (AMD EPYC).", "r²SCAN+rVV10 relaxation in VASP, 6 runs (100 atoms): 172 to 893 s each on 16 vCPUs (AMD EPYC, Intel Xeon).", "r²SCAN response to a field in VASP, 4 runs (100 atoms): 462 to 1,207 s each on 16 vCPUs (AMD EPYC, Intel Xeon).", "r²SCAN+rVV10 force constants in VASP, 4 runs (100 atoms): 312 to 633 s each on 16 vCPUs (AMD EPYC, Intel Xeon).", "r²SCAN+rVV10 elastic constants in VASP, 6 runs (100 atoms): 556 to 1,480 s each on 16 vCPUs (AMD EPYC, Intel Xeon).", "HSE06 levels in VASP, 4 runs (100 atoms): 106 to 156 s each on 16 vCPUs (AMD EPYC, Intel Xeon).", "r²SCAN optical spectrum in VASP, 4 runs (100 atoms): 340 to 713 s each on 16 vCPUs (AMD EPYC).", "r²SCAN response to a field in VASP (again, by damped steps, as the Born charges had missed their sum rule) (100 atoms): 1,550 s on 16 vCPUs (AMD EPYC)."]}